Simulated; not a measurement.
{"formula": "La6Sb3Se2S", "space_group": "C2/m", "property": "electric field gradients and quadrupole couplings", "method": {"name": "r²SCAN+rVV10", "program": "dft", "known_error": "In our tests on 74 crystals, 83 quadrupole couplings of various elements lay typically 10% from the measured ones, and within 25% four times in five, though small ones can be far off."}, "notes": ["The gradients are for atoms at rest. Vzz is the tensor's principal value of largest size. A coupling is the size of eQVzz/h, for the isotope's tabulated quadrupole moment Q (Stone, IAEA, INDC(NDS)-0833, 2021). A site's number counts its element's sites in the structure's order.", "Spin–orbit coupling is left out, which can move the gradients at and beside Sb. In our tests it moved some heavy elements' by next to nothing, and Bi's in Bi₂Se₃ by over half."], "caution": "Some of these results are doubtful; see the notes after them.", "values": {"sites": {"La1": {"Vzz_1e21_V_per_m2": 1.41, "asymmetry": 0.42, "isotope": "139La", "quadrupole_coupling_size_MHz": 7.05, "highest_NQR_line_MHz": 1.48}, "La2": {"Vzz_1e21_V_per_m2": 1.18, "asymmetry": 0.13, "isotope": "139La", "quadrupole_coupling_size_MHz": 5.87, "highest_NQR_line_MHz": 1.26}, "La3": {"Vzz_1e21_V_per_m2": 1.44, "asymmetry": 0.55, "isotope": "139La", "quadrupole_coupling_size_MHz": 7.15, "highest_NQR_line_MHz": 1.48}, "Sb1": {"Vzz_1e21_V_per_m2": -2.4, "asymmetry": 0.94, "Vzz_axis": "at 18° to its shortest bond (to La)", "isotope": "121Sb", "quadrupole_coupling_size_MHz": 31.6, "highest_NQR_line_MHz": 8.43}, "Sb2": {"Vzz_1e21_V_per_m2": 1.95, "asymmetry": 0.44, "Vzz_axis": "at 63° to its shortest bond (to La)", "isotope": "121Sb", "quadrupole_coupling_size_MHz": 25.7, "highest_NQR_line_MHz": 7.43}, "Se": {"Vzz_1e21_V_per_m2": -2.44, "asymmetry": 0.16}, "S": {"Vzz_1e21_V_per_m2": -1.04, "asymmetry": 0.44, "isotope": "33S", "quadrupole_coupling_size_MHz": 1.74, "highest_NQR_line_MHz": 0.898}}}, "structure": {"cell": {"a": 19.305, "b": 4.45, "c": 8.848, "beta": 102.8}, "sites": [["La", "4i", 0.1607, 0, 0.5867], ["La", "4i", 0.1686, 0, 0.0784], ["La", "4i", 0.4988, 0, 0.2636], ["Sb", "2a", 0, 0, 0], ["Sb", "4i", 0.3318, 0, 0.6658], ["Se", "4i", 0.3339, 0, 0.1665], ["S", "2c", 0, 0, 0.5]], "relaxed_in": "r²SCAN+rVV10", "starting_structure": "a calculated one from the Alexandria database"}, "ground_state": {"method": "r²SCAN+rVV10", "program": "dft", "energy_above_hull_meV_per_atom": 21, "magnetic_order": "none"}, "notes_on_the_results": {"notes": ["At Sb2, a coarser mesh of k-points changes the gradient by 7%.", "By Löwdin's projections, Sb1's p orbital along the axis of Vzz holds 1.29 electrons, and the two across it 1.29 each on average; Sb2's p orbital along the axis of Vzz holds 1.29 electrons, and the two across it 1.29 each on average. These counts move charge from anions to cations, so they compare only between sites with like neighbours, and to about 0.03 electron. In our tests an imbalance of under 0.2 electron followed the gradient poorly.", "At La1, La2, La3, Se and S, a coarser mesh of k-points may change the gradient by up to a quarter, or by 0.04 × 10²¹ V/m² where it is small.", "Where the asymmetry is near 1, Vzz's sign and axis say little."]}, "run_times": {"this_property": ["r²SCAN+rVV10 single point with electric field gradients, 2 runs (12 atoms): 13 s (270 k-points) and 35 s (588 k-points) on 16 vCPUs (AMD EPYC).", "r²SCAN+rVV10 single point (12 atoms, 270 k-points): 32 s on 16 vCPUs (AMD EPYC).", "Together these used 21 vCPU-minutes."]}}